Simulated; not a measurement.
{"formula": "Ag5PdF8", "space_group": "I-4", "property": "magnetic ordering temperature, exchange couplings and magnons", "method": {"name": "r²SCAN fit to collinear orders' energies, with a classical Monte Carlo", "program": "The DFT code and UppASD 6.0.2", "known_error": "Our tests had too few crystals with such spins to give its error."}, "notes": ["These values belong to the calculated collinear order, which may well not be the real one, and another order would have others.", "The couplings are from the energies of collinear orders, with the relaxed crystal held. 6 runs were made, in cells of up to 28 atoms. The k-meshes have 54 to 63 points.", "The Curie–Weiss temperature is much rougher than an ordering temperature, and can have the wrong sign where couplings compete.", "A coupling's neighbours are the number of such pairs that an atom of its first site has, on average.", "With the same couplings, quantum spins S would have mean-field and Curie–Weiss temperatures (S + 1)/S times as large as these classical ones.", "An element's sites are numbered as they come in the structure.", "The remaining notes are on the crystal's structure and ground state.", "r²SCAN can choose the wrong magnetic order, or give one to a crystal that really has none."], "caution": "Some of these results are doubtful; see the notes after them.", "structure": {"cell": {"a": 6.834, "c": 7.998}, "sites": [["Ag", "2a", 0, 0, 0], ["Ag", "8g", 0.0883, 0.2456, 0.6085], ["Pd", "2c", 0, 0.5, 0.25], ["F", "8g", 0.0433, 0.2127, 0.266], ["F", "8g", 0.0812, 0.3007, 0.9291]], "relaxed_in": "r²SCAN", "starting_structure": "a calculated one from the Alexandria database"}, "values": {"curie_temperature_K": 22, "mean_field_temperature_K": 28, "curie_weiss_temperature_K": 28, "model_keeps_the_order": true, "magnon_bandwidth_meV": 22, "spin_wave_stiffness_meV_Å2": 83, "exchange_stiffness_pJ_per_m": 0.18, "mean_spins_with_what_they_induce_μB": {"Ag1": 1.0}, "chief_couplings": [{"pair": "Ag1–Ag1", "distance_Å": 6.27, "neighbours": 8, "J_meV": 0.69}, {"pair": "Ag1–Ag1", "distance_Å": 6.83, "neighbours": 4, "J_meV": 0.66}, {"pair": "Ag1–Ag1", "distance_Å": 8.0, "neighbours": 2, "J_meV": -0.41}]}, "ground_state": {"method": "r²SCAN", "program": "dft", "energy_above_hull_meV_per_atom": 37, "magnetic_order": "ferromagnetic"}, "notes_on_the_results": {"notes": ["They are fitted to E = −Σ J e·e over pairs of unit vectors, so a positive J favours parallel spins. There are 3 couplings, out to 8.0 Å, which take in those of longer bonds. They have as many terms as there are energies, so nothing tests the fit. Divalent silver is like divalent copper, for which KCuF₃ came out over four times too warm, and it has hardly been tested here.", "All of one atom's couplings add up to: Ag1 +7.36 meV.", "In the model this order is stable against every small turn, so no spiral, canting or other order lies lower.", "The magnons are from linear spin-wave theory without anisotropy. Their stiffness is the geometric mean of three principal values that run from 36 to 130 meV Å².", "The remaining notes are on the crystal's structure and ground state.", "Without a U, the gap in r²SCAN of a compound with moments on an open d shell can be several times too narrow."]}, "run_times": {"this_property": ["r²SCAN single point, 6 runs (28 atoms, spin-polarised): from 8 s (54 k-points) to 48 s (60 k-points) on 16 vCPUs (AMD EPYC), summing to 2.9 min.", "UppASD, classical Heisenberg Monte Carlo temperature scan with the model's ground state and spin waves (1 spin and 7 couplings per cell, supercells of some thousands of spins): 20 s on 16 vCPUs (AMD EPYC).", "Together these used 51 vCPU-minutes."]}}